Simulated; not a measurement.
{"formula": "Sr2HfPt4Ga3", "space_group": "P-4m2", "property": "relaxed structure and formation energy", "method": {"name": "r²SCAN", "program": "our DFT code", "known_error": "On alloys and other crystals with few anions or none in our tests, it missed measured formation enthalpies by 0.05 eV per atom and volumes by 1.5% on average. Its competing phases and elements may have used any of our builds. Put on one zero, their energies agreed within 0.13 meV per atom in nine of ten, but about one magnetic run in fifty ended in another state."}, "notes": ["A learned potential took the relaxation's first steps, and DFT finished it. No distortion of lower symmetry was looked for, except any that an order of spins or orbitals brings, so the crystal may be unstable against one.", "The values with spin–orbit coupling rest on a further run, with no atom moved. All the others leave it out. In our tests on six compounds, our DFT code and VASP differed by 0.01 eV per atom on average in the coupling's effect on the formation energy.", "The hull is built from a list of measured and predicted phases of these elements, in the same method. Most of those were relaxed by a learned potential and then loosely by DFT, which in a few left the potential's cell as it was.", "In our tests the cohesive energies of 22 transition metals missed by 0.4 eV per atom on average, and a compound carries its elements' errors in proportion.", "The states at the Fermi level are averaged over about 0.1 eV.", "A label such as Pt1 counts that element's sites, in the structure's order.", "The formation energy is relative to fcc Sr (ferromagnetic in r²SCAN, unlike the real metal; the moments lower that metal by about 8 meV per Sr atom), hcp Hf, fcc Pt and α-Ga.", "Our list of phases has no other structure of this formula, so none was compared."], "structure": {"cell": {"a": 4.299, "c": 11.034}, "sites": [["Sr", "2g", 0, 0.5, 0.2652], ["Hf", "1a", 0, 0, 0], ["Pt", "1c", 0.5, 0.5, 0.5], ["Pt", "1d", 0, 0, 0.5], ["Pt", "2g", 0, 0.5, 0.8571], ["Ga", "1b", 0.5, 0.5, 0], ["Ga", "2g", 0, 0.5, 0.6233]], "relaxed_in": "r²SCAN", "before_relaxation": {"source": "a calculated one from the Alexandria database", "space_group": "P-4m2", "cell": {"a": 4.305, "c": 11.231}, "sites": [["Sr", "2g", 0, 0.5, 0.2633], ["Hf", "1a", 0, 0, 0], ["Pt", "1c", 0.5, 0.5, 0.5], ["Pt", "1d", 0, 0, 0.5], ["Pt", "2g", 0, 0.5, 0.8572], ["Ga", "1b", 0.5, 0.5, 0], ["Ga", "2g", 0, 0.5, 0.6256]]}}, "values": {"formation_energy_eV_per_atom": -0.942, "energy_above_hull_meV_per_atom": 46, "cohesive_energy_eV_per_atom": 5.06, "band_gap_eV": 0.0, "states_at_fermi_level_per_eV_per_atom": 0.65, "unenhanced_sommerfeld_coefficient_mJ_per_K2_per_mol_of_atoms": 1.54, "density_g_per_cm3": 10.94, "volume_Å3_per_atom": 20.39, "magnetic_order": "none", "formation_energy_with_spin_orbit_eV_per_atom": -0.924, "band_gap_with_spin_orbit_eV": 0.0, "states_at_fermi_level_with_spin_orbit_per_eV_per_atom": 0.62, "dimensions_of_bonding": 3, "is_polar": false, "nearest_neighbours_Å": {"Pt–Ga": 2.54, "Hf–Pt": 2.67, "Sr–Ga": 3.28}, "neighbours": {"Sr": "6 Ga (4 at 3.28 and 2 at 3.63 Å), 8 Pt (4 at 3.33 and 4 at 3.37 Å) and 2 Hf at 3.63 Å", "Hf": "4 Pt at 2.67 Å, 4 Ga at 3.04 Å and 4 Sr at 3.63 Å [distorted cuboctahedron]", "Pt1 and Pt2": "4 Ga at 2.54 Å, 4 Pt at 3.04 Å and 4 Sr at 3.37 Å [distorted cuboctahedron]", "Pt3": "3 Ga (1 at 2.58 and 2 at 2.67 Å), 2 Hf at 2.67 Å and 4 Sr at 3.33 Å", "Ga1": "4 Pt at 2.67 Å, 4 Hf at 3.04 Å and 4 Sr at 3.63 Å [distorted cuboctahedron]", "Ga2": "5 Pt (4 at 2.54 and 1 at 2.58 Å) and 4 Sr at 3.28 Å"}, "lowest_mixture_of_other_formulas": [{"formula": "SrPt2Ga2", "space_group": "P4/nmm", "share_of_atoms": 0.5, "formation_energy_eV_per_atom": -0.935, "structure_is_from": "Alexandria"}, {"formula": "SrPtGa", "space_group": "P2_13", "share_of_atoms": 0.3, "formation_energy_eV_per_atom": -0.92, "structure_is_from": "Alexandria"}, {"formula": "HfPt", "space_group": "Cmcm", "share_of_atoms": 0.2, "formation_energy_eV_per_atom": -1.221, "structure_is_from": "the Materials Project"}], "energy_above_that_mixture_meV_per_atom": 46}, "notes_on_the_results": {"notes": ["Weak moments appear on a coarse mesh of k-points, but not on the finest."]}, "run_times": {"relaxation_and_ground_state": ["The learned potential PET-MAD, first guess at the structure, which DFT may not use (10 atoms): 10 s on 4 vCPUs (AMD EPYC).", "Our DFT code, r²SCAN single point, 9 runs (10 atoms): from 18 s (192 k-points, light settings) to 44 s (256 k-points, spin-polarised, light settings) on 4 vCPUs (AMD EPYC), summing to 4.7 min.", "Our DFT code, r²SCAN single point, 5 runs (spin-polarised): from 17 s (10 atoms, 432 k-points) to 38 s (20 atoms, 128 k-points, light settings) on 16 vCPUs (AMD EPYC), summing to 2.2 min.", "Our DFT code, r²SCAN relaxation, 2 runs (10 atoms, 196 k-points, spin-polarised, 6 steps): 37 to 60 s each on 16 vCPUs (AMD EPYC).", "Our DFT code, r²SCAN single point with band energies (10 atoms, 256 k-points, bands at 121 k-points): 21 s on 16 vCPUs (AMD EPYC).", "Our DFT code, r²SCAN single point with density of states (10 atoms, 147 k-points, 1,176-point k-mesh for the density of states): 13 s on 16 vCPUs (AMD EPYC).", "Our DFT code, r²SCAN+SOC single point with density of states (10 atoms, 147 k-points, 1,176-point k-mesh for the density of states): 45 s on 16 vCPUs (AMD EPYC).", "Together these used 1.7 vCPU-hours."]}}